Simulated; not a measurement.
{"formula": "Ge3As2Te6", "space_group": "R-3m", "property": "phonon spectrum", "method": {"name": "harmonic phonons by finite displacements in r²SCAN+rVV10", "program": "Our DFT code for the forces and phonopy 4.13 for the interpolation, with our own scripts for the force constants and sums", "known_error": "In our tests of r²SCAN, 11 of 136 crystals with a measured structure had an imaginary mode, and in 7 crystals whose lowest mode was at 20i to 73i cm⁻¹, VASP's lay within 9 cm⁻¹ of it."}, "notes": ["The force constants are from frozen waves at 4 distinct wavevectors, on a superlattice that is at least 8 Å across. One 10.5 Å across wasn't run, since it might have passed our limits on one calculation's memory, time or number of runs.", "The zone's boundary is listed only where a wave doubles the cell.", "The dispersion's lines are in the reciprocal axes of the conventional cell, and run from Γ up to the wave that doubles the primitive cell. A point with * is interpolated, which is least sure for the lowest branches, and can make a real mode imaginary. On a superlattice under 10 Å across, a low mode with * can be off by half or more, as one was in our test of HfVGe. Without the LO–TO splitting, its longitudinal modes may be too low at ζ = 0, and any interpolated point is less sure.", "A negative frequency is an imaginary one.", "Wavevectors q are in the reciprocal axes of the conventional cell.", "The values leave out spin–orbit coupling.", "The remaining notes are on the crystal's structure and ground state.", "The ground state's two gaps alone don't show whether spin–orbit coupling has inverted the bands.", "With spin–orbit coupling a gap in r²SCAN+rVV10 is usually too narrow, unless the bands are inverted, so it needn't be nearer the real one than the gap without."], "caution": "Some of these results are doubtful; see the notes after them.", "structure": {"cell": {"a": 4.131, "c": 60.477}, "sites": [["Ge", "3a", 0, 0, 0], ["Ge", "6c", 0, 0, 0.2754], ["As", "6c", 0, 0, 0.4499], ["Te", "6c", 0, 0, 0.086], ["Te", "6c", 0, 0, 0.1914], ["Te", "6c", 0, 0, 0.362]], "relaxed_in": "r²SCAN+rVV10", "starting_structure": "a calculated one from the Materials Project"}, "values": {"has_imaginary_modes": true, "most_imaginary_frequency_cm-1": -85, "most_imaginary_at": "Γ", "highest_frequency_cm-1": 192, "optical_frequencies_at_gamma_cm-1": [-85, -85, 18, 18, 41, 45, 45, 60, 71, 71, 81, 81, 89, 90, 90, 92, 108, 108, 110, 110, 115, 122, 122, 123, 124, 124, 163, 170, 188, 191], "frequencies_at_zone_boundary_cm-1": {"q = (0, 0, 3/2)": [-62, -62, 9, 9, 17, 17, 17, 33, 47, 47, 60, 60, 66, 70, 70, 90, 90, 90, 110, 110, 112, 113, 113, 122, 122, 123, 123, 123, 143, 162, 170, 189, 191], "q = (0, 1/2, 1)": [-28, 18, 24, 40, 63, 66, 67, 68, 74, 75, 76, 79, 81, 83, 87, 91, 92, 94, 95, 99, 103, 105, 111, 112, 113, 117, 119, 121, 123, 123, 157, 173, 174], "q = (1/2, 0, 1/2)": [-27, -11, 40, 41, 63, 64, 66, 68, 71, 76, 77, 80, 81, 85, 86, 87, 90, 93, 95, 99, 103, 105, 111, 113, 114, 117, 119, 122, 123, 126, 155, 173, 174]}, "dispersion_cm-1": {"(ζ, 0, 0)": {"ζ = 0": [-85, -85, 0, 0, 0, 18, 18, 41, 45, 45, 60, 71, 71, 81, 81, 89, 90, 90, 92, 108, 108, 110, 110, 115, 122, 122, 123, 124, 124, 163, 170, 188, 191], "ζ = 3/4*": [41, 45, 46, 51, 64, 65, 67, 69, 74, 74, 77, 80, 83, 84, 87, 92, 96, 96, 100, 101, 103, 105, 107, 108, 110, 113, 123, 129, 130, 135, 138, 160, 164], "ζ = 3/2": [-28, 18, 24, 40, 63, 66, 67, 68, 74, 75, 76, 79, 81, 83, 87, 91, 92, 94, 95, 99, 103, 105, 111, 112, 113, 117, 119, 121, 123, 123, 157, 173, 174]}, "(ζ, ζ, 0)": {"ζ = 0": [-85, -85, 0, 0, 0, 18, 18, 41, 45, 45, 60, 71, 71, 81, 81, 89, 90, 90, 92, 108, 108, 110, 110, 115, 122, 122, 123, 124, 124, 163, 170, 188, 191], "ζ = 1/3*": [53, 55, 64, 67, 67, 70, 70, 86, 87, 88, 89, 89, 92, 92, 93, 97, 101, 102, 102, 102, 103, 104, 106, 110, 118, 118, 119, 121, 121, 123, 125, 131, 131], "ζ = 1/2": [-28, 18, 24, 40, 63, 66, 67, 68, 74, 75, 76, 79, 81, 83, 87, 91, 92, 94, 95, 99, 103, 105, 111, 112, 113, 117, 119, 121, 123, 123, 157, 173, 174]}, "(0, 0, ζ)": {"ζ = 0": [-85, -85, 0, 0, 0, 18, 18, 41, 45, 45, 60, 71, 71, 81, 81, 89, 90, 90, 92, 108, 108, 110, 110, 115, 122, 122, 123, 124, 124, 163, 170, 188, 191], "ζ = 3/4*": [-76, -76, 9, 9, 12, 15, 15, 37, 46, 46, 64, 70, 70, 73, 73, 90, 90, 90, 109, 110, 110, 111, 111, 117, 122, 122, 124, 124, 125, 164, 171, 188, 192], "ζ = 3/2": [-62, -62, 9, 9, 17, 17, 17, 33, 47, 47, 60, 60, 66, 70, 70, 90, 90, 90, 110, 110, 112, 113, 113, 122, 122, 123, 123, 123, 143, 162, 170, 189, 191]}}, "density_of_states": {"bin_width_cm-1": 10, "percent_of_modes": [0, 0, 1, 2, 5, 4, 7, 11, 14, 13, 14, 10, 7, 2, 2, 3, 2, 1, 0, 0], "percent_imaginary": 0.9}, "mean_frequency_cm-1": null, "zero_point_energy_meV_per_atom": null, "vibrational_entropy_J_per_K_mol_atoms": null, "isochoric_heat_capacity_J_per_K_mol_atoms": null}, "ground_state": {"method": "r²SCAN+rVV10", "program": "our DFT code", "energy_above_hull_meV_per_atom": 34, "magnetic_order": "none"}, "notes_on_the_results": {"notes": ["No Born charges could be had, so the LO–TO splitting is left out near Γ, and the top of each band of modes may be too low. So may the highest frequency, and any gap between the bands may be too wide or not be real.", "There are imaginary modes at 4 of the 4 wavevectors that were calculated. The lowest calculated mode is 85i cm⁻¹ at Γ. It has 36% of its kinetic energy on Ge, 33% on Te and 31% on As, and moves the atoms mostly perpendicular to c. So the crystal would distort at 0 K, unless zero-point motion prevents it. Heat can make such a structure stable, which harmonic phonons can't show.", "The sums over the modes don't count as values, since they need every mode to be real. With every imaginary mode, which is 0.9% of all, taken as a real one of the same size, the sums over the zone give a mean frequency of 94 cm⁻¹, a zero-point energy of 17.5 meV per atom, and at 298 K an entropy of 46.4 and a heat capacity of 24.5 J/(K·mol of atoms).", "The remaining notes are on the crystal's structure and ground state.", "In r²SCAN+rVV10, a gap as narrow as this crystal's is often half the real one, or less."]}, "run_times": {"this_property": ["Our DFT code, r²SCAN+rVV10 single point (11 atoms, 200 k-points): 13 s on 4 vCPUs (AMD EPYC).", "Our DFT code, r²SCAN+rVV10 single point, 42 runs: from 14 s (11 atoms, 200 k-points) to 71 s (22 atoms, 100 k-points) on 16 vCPUs (AMD EPYC), summing to 28 min.", "phonopy, phonon spectrum and thermal properties from given force constants (11 atoms): 2 s on 4 vCPUs (AMD EPYC).", "phonopy, phonon density of states from given force constants (11 atoms): 1 s on 4 vCPUs (AMD EPYC).", "phonopy, phonon dispersion from given force constants (11 atoms): 2 s on 4 vCPUs (AMD EPYC).", "Together these used 7.6 vCPU-hours."]}}